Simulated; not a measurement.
{"formula": "SrCu2O2", "space_group": "I4_1/amd", "property": "relaxed structure and ground state", "method": {"name": "r²SCAN", "program": "dft", "in_general": "The crystal is relaxed with density functional theory in a plane-wave PAW code, using r²SCAN, a meta-GGA functional, with spin. DFT starts from a learned potential's guess (PET-MAD or PET-OMat) where that lies near the starting structure, and from the starting structure too where the guess goes far. A few collinear magnetic orders are tried wherever a moment survives, and the relaxation keeps the starting symmetry unless such an order lowers it. All this is at 0 K, for perfectly ordered crystals, without zero-point energy, spin–orbit coupling, a Hubbard U or long-range dispersion forces.", "caveats": ["r²SCAN binds monovalent Cu in oxides too weakly against divalent Cu and the metal, by about 0.1 eV for each Cu atom in our test against measurement. So it makes Cu₂O unstable against CuO and Cu, though the real one is stable."]}, "notes": ["r²SCAN binds monovalent Cu in oxides too weakly against divalent Cu and the metal, by about 0.1 eV for each Cu atom in our test against measurement. So it makes Cu₂O unstable against CuO and Cu, though the real one is stable."], "values": {"volume_Å3_per_atom": 14.6, "density_g_per_cm3": 5.61, "formation_energy_eV_per_atom": -1.524, "cohesive_energy_eV_per_atom": 4.58, "band_gap_eV": 2.12, "least_direct_gap_eV": 2.12, "magnetic_order": "none"}, "structure": {"origin_choice": 2, "cell": {"a": 5.459, "c": 9.795}, "sites": [["Sr", "4a", 0, 0.75, 0.125], ["Cu", "8d", 0, 0, 0.5], ["O", "8e", 0, 0.25, 0.1251]], "relaxed_in": "r²SCAN", "starting_structure": "a calculated one from the Materials Project", "before_relaxation": {"space_group": "I4_1/amd", "origin_choice": 2, "cell": {"a": 5.451, "c": 9.829}, "sites": [["Sr", "4a", 0, 0.75, 0.125], ["Cu", "8d", 0, 0, 0.5], ["O", "8e", 0, 0.25, 0.1248]]}}, "notes_on_the_results": {"notes": ["Relaxed SrCu₂O₂: space group I4_1/amd, 10 atoms in the primitive cell, 14.60 Å³ per atom, 5.61 g/cm³", "Neighbours: Sr has 6 O (2 at 2.45 and 4 at 2.73 Å) [SrO₆ octahedron, uneven bonds]. Cu has 2 O at 1.83 Å (180° apart) and 2 Cu at 2.73 Å. O has 2 Cu at 1.83 Å (96° apart) and 3 Sr (1 at 2.45 and 2 at 2.73 Å). The shortest Sr–Cu distance is 3.29 Å and Sr–Sr 3.67 Å.", "Formation energy: −1.524 eV per atom, from fcc Sr (space group Fm-3m, ferromagnetic in r²SCAN, unlike the real metal; the moments lower it by about 8 meV per atom), fcc Cu (space group Fm-3m) and O₂ molecules.", "Magnetism: no moments survive from a start with parallel spins.", "Band gap (r²SCAN): 2.12 eV, direct, at Γ."]}, "run_times": {"this_calculation": ["r²SCAN single point, 2 runs (10 atoms): 8 s (75 k-points, spin-polarised) and 8 s (245 k-points) on 4 vCPUs (Intel Xeon 6975P-C).", "r²SCAN relaxation (10 atoms, 75 k-points, 4 steps): 12 s on 4 vCPUs (Intel Xeon 6975P-C).", "r²SCAN single point with band energies, 2 runs (10 atoms, 75 k-points): 5 s (bands at 3 k-points) and 10 s (bands at 61 k-points) on 4 vCPUs (Intel Xeon).", "Together these used 2.9 vCPU-minutes."]}}